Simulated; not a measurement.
{"stack_from_the_bottom_up": "Mo(110) | Mo-terminated Mo3Al(001)", "subject": "The electrical resistance and the adhesion of a clean, sharp join of two conductors, as at the floor of a via in a chip's wiring.", "series": ["Sharp joins with Mo(110) (what changes is the other conductor, and with it the match of the lattices)", "Sharp joins with Mo-terminated Mo3Al(001) (what changes is the other conductor, and with it the match of the lattices)"], "method": {"structure": "Plane-wave PAW r²SCAN in our DFT code, at 0 K, with a smooth cutoff centred on 450 eV and no spin–orbit coupling. The slab has 130 atoms and 98 Å², with vacuum beyond it and a dipole correction. Its crystals share one plane lattice, at which each bulk was relaxed along the normal. Each lead's outer planes keep that bulk's spacing, and the upper ones move as one block. The rest was relaxed with 10 k-points in the plane and 0.2 eV of Gaussian smearing, without spin.", "search": "The learned potentials PET-MAD-XS and PET-MAD proposed forms, in 1,080 relaxations and short anneals. Those varied each crystal's translation and twin, and the number of each lead's atoms at its face (by whole formula units), which come from or go to its bulk. The first, independent searches ended 0.00 and 0.01 J/m² over PET-MAD's lowest, and others went on from their forms, so a lower one may well exist. r²SCAN relaxed 5 forms, and the lowest that kept both leads' crystals whole is given, whose start PET-MAD had put 0.01 J/m² over its own. The faces, their terminations and orientation, and the repeat were chosen, and not searched. Each material's atoms were kept near their own face, so deeper mixing and reaction weren't tried.", "resistance": "Landauer transmission at zero bias between two semi-infinite perfect crystals, from plane-wave PAW DFT in our DFT code, in r²SCAN, PBEsol and LAK (the meta-GGA of Lebeda, Aschebrock and Kümmel), all on one structure. The junction's potential comes from a slab of 296 atoms, with about 15 Å or more of each crystal, k-points that span 38 Å or more, a Gaussian smearing of 0.1 eV and no search for lower electronic states. Each crystal's potential comes from a bulk run of its own. The plane waves fade out smoothly around 450 eV in r²SCAN, 300 eV in PBEsol and 570 eV in LAK. The conductance per area, G, is averaged over the electrons' energies at 300 K, with the atoms at rest, and is summed over 58 inequivalent k-points in r²SCAN, on a fixed mesh of 14×8. With G₁ and G₂ the perfect crystals' ballistic conductances, the specific resistance is 1/G − (1/G₁ + 1/G₂)/2, a formula that takes the arriving electrons' directions to be randomised. 1 fΩ m² is 10⁻¹⁵ Ω m².", "adhesion": "The work of adhesion parts two materials. A bare lead is left with a perfect, pure face, for which any atoms come from or go to its bulk. Each half keeps the stack's plane lattice, and was shaken and relaxed by r²SCAN, with no search for reconstructions. The energies are single points with 18 k-points and 0.15 eV of smearing, extrapolated to none, each with a search for lower electronic states, which tries other magnetic orders in r²SCAN only. PBEsol and RPBE use r²SCAN's structures, scaled evenly to their own mean volume of the two leads."}, "checks_and_errors": {"resistance": "This method missed its lab check. On sharp joins of 27 pairs of elemental metals, the main method differed from the resistances measured in cold, mostly sputtered multilayers by a factor of 1.8 on average, with 16 too high, and several off by over threefold. A magnet counted by a quarter of the sum of its two spins' resistances. Without the 4 pairs that mix most in those samples the mean factor was 1.6. Where two pairs' measurements differ by over 75%, it ordered them rightly 83% of the time. Through a layer of h-BN it was many orders of magnitude under the one measurement, whose transferred sheet may not have been in clean contact. We found no usable measurement for a conducting liner, a residue or a compound's join. As a second code, SIESTA with TBtrans repeated 88 of our smaller junctions in PBEsol, on the same structures and by the same formula. Of those, 53 had a liner or residue, and 81 were drawn at random. It gave no result on 2 more. It hadn't finished 2 more. Our DFT code's whole resistance differed from SIESTA's by a median 1.9%, and by at most 17%.", "adhesion": "Works of adhesion missed our lab check, on 12 similar pairs, nearly all with Cu. Clean cells at 0 K differed from the measurements, most of which were made hot, by 99% of their size on average (10 too high).", "our_tests_of_these_stacks": "In 12 stacks, longer leads with refined k-points moved the resistance by under 4%, but by 9% through graphene. In eight, denser k-points moved the work by under 1%. Relaxing 4 Å more of each lead moved the work by up to 3%, and the resistance by up to 4% in six joins and by 5, 9 and 21% through three crystalline films. In 12 joins drawn at random, a search of twice the effort from another seed found a form over 0.01 J/m² lower once, by 0.02 J/m². Another orientation can change both values far more. ", "limits": "A real join is often rough, mixed or contaminated. A small repeat has no widely spaced misfit dislocations, and fixes the crystals' orientation and strain."}, "layers_in_r²SCAN": {"lower Mo": {"crystal": "bcc", "surface_cells": 14, "principal_strains_in_the_plane_percent": [2.1, -2.3], "strain_along_the_normal_percent": -0.1}, "upper Mo3Al": {"crystal": "A15", "surface_cells": 4, "principal_strains_in_the_plane_percent": [2.3, -2.1], "strain_along_the_normal_percent": 0.0, "least_angle_between_its_closest_rows_and_those_of_the_crystal_below_deg": 0}, "atoms_added_to_the_lower_and_the_upper_lead's_perfect_face": [-4, 0]}, "resistance": {"by_method": {"r²SCAN": {"specific_resistance_fOhm_m2": 1.98, "conductance_per_fOhm_m2": 0.3061, "perfect_crystal's_ballistic_conductance_per_fOhm_m2": {"lower Mo": 1.17, "upper Mo3Al": 0.58}, "percent_of_channels_reflected": {"lower Mo": 73.8, "upper Mo3Al": 47.2}, "percent_that_must_reflect_for_want_of_a_channel_at_the_same_wavevector_of_this_cell": {"lower Mo": 50.0, "upper Mo3Al": 0.0}, "change_in_the_resistance_on_every_other_k_point_percent": 1.7}, "PBEsol": {"specific_resistance_fOhm_m2": 1.97, "conductance_per_fOhm_m2": 0.3066, "perfect_crystal's_ballistic_conductance_per_fOhm_m2": {"lower Mo": 1.21, "upper Mo3Al": 0.568}, "percent_of_channels_reflected": {"lower Mo": 74.7, "upper Mo3Al": 46.0}, "percent_that_must_reflect_for_want_of_a_channel_at_the_same_wavevector_of_this_cell": {"lower Mo": 53.0, "upper Mo3Al": 0.0}, "change_in_the_resistance_on_every_other_k_point_percent": 1.4}, "LAK": {"specific_resistance_fOhm_m2": 1.99, "conductance_per_fOhm_m2": 0.3047, "perfect_crystal's_ballistic_conductance_per_fOhm_m2": {"lower Mo": 1.13, "upper Mo3Al": 0.587}, "percent_of_channels_reflected": {"lower Mo": 73.0, "upper Mo3Al": 48.1}, "percent_that_must_reflect_for_want_of_a_channel_at_the_same_wavevector_of_this_cell": {"lower Mo": 48.0, "upper Mo3Al": 0.0}, "change_in_the_resistance_on_every_other_k_point_percent": 3.2}}, "range_across_methods_as_percent_of_their_mean": 0.9, "what_it_adds_to_a_via_of_10_by_10_nm_in_r²SCAN_ohm": 19.8, "specific_resistance_if_the_join_scattered_every_electron_at_random_from_r²SCAN's_leads_fOhm_m2": 1.29}, "adhesion": {"lower Mo | upper Mo3Al": {"work_of_adhesion_J_m2": {"r²SCAN": 4.58, "PBEsol": 4.86, "RPBE": 3.98}, "work_functions_of_the_parted_faces_in_r²SCAN_eV": {"lower half": 4.52, "upper half": 4.07}}}, "other_low_forms": [{"r²SCAN_energy_over_the_given_form_J_m2": 0.024, "atoms_added_to_the_lower_and_the_upper_lead's_perfect_face": [-3, 0], "r²SCAN_specific_resistance_fOhm_m2": 2.24, "doubts": ["Some of these results are doubtful; see the notes after them."], "notes_on_the_results": {"doubts": ["In r²SCAN: a crystal's potential in the slab strays from its bulk's by over 0.15 eV somewhere, so the slab may be too short."]}}], "with_copper_for_comparison": {"Cu(111) | Mo(110)": {"specific_resistance_fOhm_m2": {"r²SCAN": 1.46, "PBEsol": 1.39, "LAK": 1.53}, "work_of_adhesion_J_m2": {"r²SCAN": 3.58, "PBEsol": 3.82, "RPBE": 2.85}}, "Cu(111) | Mo-terminated Mo3Al(001)": {"specific_resistance_fOhm_m2": {"r²SCAN": 2.19, "PBEsol": 2.26, "LAK": 2.11}, "work_of_adhesion_J_m2": {"r²SCAN": 3.64, "PBEsol": 3.88, "RPBE": 2.92}}}, "bonds_and_charges_in_r²SCAN": {"lower Mo | upper Mo3Al": {"spacing_of_the_two_first_layers_A": 0.45, "their_ranges_of_heights_A": [0.13, 0.6], "pairs_of_the_two_materials": {"Mo-Al": {"shortest_A": 2.51, "within_3.19_A": {"per_nm2": 7.1, "mean_A": 2.7}}, "Mo-Mo": {"shortest_A": 2.69, "within_3.48_A": {"per_nm2": 53.0, "mean_A": 2.94}}}, "atoms_at_the_interface": {"lower Mo": {"Mo": {"atoms": 10, "mean_bader_charge_e": -0.17}}, "upper Mo3Al": {"Mo": {"atoms": 4, "mean_bader_charge_e": 0.15}}}}, "the leads' deeper relaxed planes": {"lower Mo": {"Mo": {"atoms": 28, "mean_bader_charge_e": 0.02}}, "upper Mo3Al": {"Al": {"atoms": 8, "mean_bader_charge_e": 1.12}, "Mo": {"atoms": 24, "mean_bader_charge_e": -0.36}}}, "net_bader_charge_e_per_nm2": {"lower Mo": -1.5, "upper Mo3Al": 1.5}}, "notes": ["The first layers of the lower Mo and the upper Mo3Al interlock, with mean heights under 0.5 Å apart, so that interface has one mixed layer.", "In r²SCAN, PBEsol and LAK: a crystal's potential in the slab strays from its bulk's by over 0.15 eV somewhere, so the slab may be too short."], "structure": {"about": "The relaxed slab. Its first 28 atoms and its next 28 are perfect crystal, which the lower and the upper lead continue.", "cell_A": [[6.9309, 0.0, 0.0], [-0.5421, 14.1506, 0.0], [0.0, 0.0, 33.0]], "atoms_A": [["Mo", 0.68, 8.086, 8.725], ["Mo", 3.194, 7.075, 8.725], ["Mo", 5.708, 6.065, 8.725], ["Mo", 1.292, 5.054, 8.725], ["Mo", 3.806, 4.043, 8.725], ["Mo", 6.32, 3.032, 8.725], ["Mo", 1.903, 2.022, 8.725], ["Mo", 4.417, 1.011, 8.725], ["Mo", 0.0, 0.0, 8.725], ["Mo", 1.972, 13.14, 8.725], ["Mo", 4.486, 12.129, 8.725], ["Mo", 0.069, 11.118, 8.725], ["Mo", 2.583, 10.108, 8.725], ["Mo", 5.097, 9.097, 8.725], ["Mo", 0.986, 6.57, 6.5], ["Mo", 3.5, 5.559, 6.5], ["Mo", 6.014, 4.548, 6.5], ["Mo", 1.597, 3.538, 6.5], ["Mo", 4.111, 2.527, 6.5], ["Mo", 6.625, 1.516, 6.5], ["Mo", 2.208, 0.505, 6.5], ["Mo", 4.18, 13.645, 6.5], ["Mo", -0.237, 12.634, 6.5], ["Mo", 2.278, 11.624, 6.5], ["Mo", 4.792, 10.613, 6.5], ["Mo", 0.375, 9.602, 6.5], ["Mo", 2.889, 8.591, 6.5], ["Mo", 5.403, 7.581, 6.5], ["Al", 1.46, 7.076, 22.57], ["Al", 4.79, 10.614, 22.57], ["Al", 1.731, 0.001, 22.57], ["Al", 5.061, 3.539, 22.57], ["Mo", 5.821, 6.19, 22.57], ["Mo", 2.22, 9.728, 22.57], ["Mo", 5.55, 13.266, 22.57], ["Mo", 2.492, 2.653, 22.57], ["Mo", 0.699, 4.425, 22.57], ["Mo", 4.029, 7.962, 22.57], ["Mo", 0.428, 11.5, 22.57], ["Mo", 4.3, 0.887, 22.57], ["Mo", -0.341, 8.845, 23.803], ["Mo", 2.989, 12.383, 23.803], ["Mo", -0.07, 1.77, 23.803], ["Mo", 3.26, 5.307, 23.803], ["Al", 4.925, 7.076, 25.043], ["Al", 1.324, 10.614, 25.043], ["Al", 5.196, 0.001, 25.043], ["Al", 1.595, 3.539, 25.043], ["Mo", 2.291, 7.964, 25.043], ["Mo", 5.621, 11.502, 25.043], ["Mo", 2.562, 0.889, 25.043], ["Mo", 5.892, 4.427, 25.043], ["Mo", 0.628, 6.188, 25.043], ["Mo", 3.958, 9.726, 25.043], ["Mo", 0.357, 13.263, 25.043], ["Mo", 4.229, 2.65, 25.043], ["Mo", -0.174, 12.765, 15.369], ["Mo", 4.792, 10.612, 15.372], ["Mo", 2.826, 8.461, 15.369], ["Mo", 0.879, 6.464, 15.272], ["Mo", 5.395, 7.567, 15.364], ["Mo", 1.597, 3.538, 15.241], ["Mo", 5.984, 4.514, 15.293], ["Mo", 2.315, 0.612, 15.272], ["Mo", 4.188, 13.659, 15.364], ["Mo", 0.097, 11.121, 13.215], ["Mo", 2.555, 10.105, 13.215], ["Mo", 5.077, 9.095, 13.196], ["Mo", 0.658, 8.099, 13.171], ["Mo", 3.192, 7.051, 13.186], ["Mo", 5.65, 6.059, 13.152], ["Mo", 1.295, 5.061, 13.133], ["Mo", 3.796, 4.067, 13.146], ["Mo", 6.329, 3.008, 13.146], ["Mo", 1.899, 2.014, 13.133], ["Mo", 4.475, 1.016, 13.152], ["Mo", 0.003, 0.024, 13.186], ["Mo", 1.994, 13.127, 13.171], ["Mo", 4.506, 12.13, 13.196], ["Mo", 0.373, 9.608, 10.971], ["Mo", 2.887, 8.589, 10.963], ["Mo", 5.394, 7.583, 10.949], ["Mo", 0.969, 6.576, 10.953], ["Mo", 3.492, 5.562, 10.944], ["Mo", 6.018, 4.545, 10.945], ["Mo", 1.597, 3.538, 10.924], ["Mo", 4.107, 2.53, 10.945], ["Mo", 6.633, 1.513, 10.944], ["Mo", 2.225, 0.499, 10.953], ["Mo", 4.189, 13.643, 10.949], ["Mo", -0.234, 12.637, 10.963], ["Mo", 2.279, 11.618, 10.972], ["Mo", 4.792, 10.613, 10.983], ["Mo", 0.352, 9.591, 15.474], ["Mo", 2.302, 11.635, 15.475], ["Mo", 6.75, 1.633, 16.075], ["Mo", 3.373, 5.442, 16.075], ["Al", 1.53, 7.164, 17.647], ["Al", 4.789, 10.615, 17.882], ["Al", 1.118, 14.064, 17.648], ["Al", 5.061, 3.538, 17.631], ["Mo", 5.86, 6.169, 17.667], ["Mo", 2.284, 9.792, 17.707], ["Mo", 5.474, 13.247, 17.753], ["Mo", 2.441, 2.605, 17.638], ["Mo", 0.75, 4.472, 17.638], ["Mo", 4.105, 7.981, 17.753], ["Mo", 0.364, 11.436, 17.707], ["Mo", 4.262, 0.908, 17.667], ["Mo", -0.323, 8.837, 18.75], ["Mo", 2.97, 12.392, 18.752], ["Mo", 6.841, 1.749, 18.757], ["Mo", 3.281, 5.328, 18.757], ["Al", 4.947, 7.062, 20.145], ["Al", 1.324, 10.614, 20.128], ["Al", 5.175, 0.015, 20.145], ["Al", 1.595, 3.539, 20.106], ["Mo", 2.305, 7.962, 20.101], ["Mo", 5.626, 11.51, 20.187], ["Mo", 2.542, 0.892, 20.089], ["Mo", 5.897, 4.42, 20.079], ["Mo", 0.648, 6.185, 20.089], ["Mo", 3.954, 9.718, 20.187], ["Mo", 0.343, 13.265, 20.101], ["Mo", 4.225, 2.657, 20.079], ["Mo", -0.336, 8.845, 21.32], ["Mo", 2.985, 12.382, 21.32], ["Mo", -0.065, 1.775, 21.347], ["Mo", 3.256, 5.302, 21.347], ["Mo", 4.14, 2.561, 15.293]]}, "run_times": ["r²SCAN relaxation of a bulk crystal, in our DFT code (1 atoms): 4 s on 8 vCPUs (AMD EPYC).", "r²SCAN relaxation of a bulk crystal, in our DFT code (8 atoms): 6 s on 16 vCPUs (AMD EPYC).", "r²SCAN relaxation of the bulk crystals on their common plane lattice, in our DFT code (8 atoms): 86 s on 16 vCPUs (Intel Xeon).", "search for the stack's forms with the learned potentials PET-MAD-XS and PET-MAD, 4 runs (130 atoms): 550 to 1,278 s each on 16 vCPUs (AMD EPYC).", "r²SCAN relaxation of the stack, in our DFT code, 5 runs (129 to 132 atoms): 992 to 3,805 s each on 16 vCPUs (Intel Xeon).", "r²SCAN single point of a strained bulk crystal, in our DFT code (1 atoms): 29 s on 16 vCPUs (AMD EPYC).", "r²SCAN single point, in our DFT code, 2 runs (130 to 131 atoms): 222 to 278 s each on one H100.", "r²SCAN relaxation of one of the parted halves, in our DFT code, 2 runs (64 to 70 atoms): 105 to 181 s each on 16 vCPUs (AMD EPYC, Intel Xeon).", "r²SCAN single point, in our DFT code, 2 runs (64 to 70 atoms): 1,229 to 2,573 s each on 16 vCPUs (AMD EPYC, Intel Xeon).", "PBEsol relaxation of a bulk crystal, in our DFT code (1 atoms): 6 s on 8 vCPUs (AMD EPYC).", "PBEsol relaxation of a bulk crystal, in our DFT code (8 atoms): 10 s on 16 vCPUs (Intel Xeon).", "PBEsol single point, in our DFT code, 2 runs (64 to 70 atoms): 484 to 797 s each on 16 vCPUs (AMD EPYC, Intel Xeon 6975P-C).", "RPBE relaxation of a bulk crystal, in our DFT code (1 atoms): 6 s on 8 vCPUs (AMD EPYC).", "RPBE relaxation of a bulk crystal, in our DFT code (8 atoms): 9 s on 16 vCPUs (AMD EPYC).", "RPBE single point, in our DFT code, 2 runs (64 to 70 atoms): 584 to 835 s each on 16 vCPUs (AMD EPYC, Intel Xeon 6975P-C).", "PBEsol single point, in our DFT code (130 atoms): 59 s on one H100.", "RPBE single point, in our DFT code (130 atoms): 59 s on one H100.", "PBEsol single point of a strained bulk crystal, in our DFT code (1 atoms): 22 s on 16 vCPUs (AMD EPYC).", "RPBE single point of a strained bulk crystal, in our DFT code (1 atoms): 27 s on 16 vCPUs (Intel Xeon 6975P-C).", "r²SCAN transmission in our DFT code, 2 runs (296 to 297 atoms): 165 to 167 s each on one H100.", "PBEsol transmission in our DFT code (296 atoms): 129 s on one H100.", "LAK transmission in our DFT code (296 atoms): 222 s on one H100."]}